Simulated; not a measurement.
{"formula": "CsKNaF3", "space_group": "P2_1/m", "property": "refractive index and optical absorption", "method": {"name": "r²SCAN by independent particles, moved to HSE06's gap, without excitons, local fields, phonons or spin–orbit coupling", "program": "dft", "known_error": "In our tests on 54 crystals with direct gaps over 1.2 eV, it missed the refractive index measured below the gap by 3% on average, while Abbe numbers were about a quarter too high, and absorption near the edge was often only half the measured."}, "notes": ["The onsets rest on HSE06's gap, which is too narrow in such halides, and leave out excitons, which lower a real edge and so take back part of that error. In our tests on five, that gap lay from 1.5 eV under the measured edge of absorption to 0.3 above it.", "The remaining notes are on the crystal's structure and ground state.", "The gap of a halide in r²SCAN is typically 25 to 35% too narrow, by our tests."], "structure": {"cell": {"a": 6.507, "b": 3.92, "c": 9.214, "beta": 102.63}, "sites": [["Cs", "2e", 0.1555, 0.25, 0.1831], ["K", "2e", 0.7369, 0.25, 0.4446], ["Na", "2e", 0.3763, 0.25, 0.8591], ["F", "2e", 0.0715, 0.25, 0.6725], ["F", "2e", 0.5347, 0.25, 0.6654], ["F", "2e", 0.6904, 0.25, 0.0386]], "relaxed_in": "r²SCAN", "starting_structure": "a calculated one from the Alexandria database"}, "values": {"refractive_index_at_long_wavelengths": 1.45, "electronic_permittivity": 2.1, "refractive_index_at_589_nm": 1.46, "birefringence_at_long_wavelengths": 0.006, "birefringence_at_589_nm": 0.007, "abbe_number": 83, "onset_of_direct_absorption_at_1_per_μm_eV": 7.85, "onset_above_band_gap_eV": 0.14, "onset_of_direct_absorption_at_10_per_μm_eV": 8.75, "direct_absorption_at_589_nm_per_μm": 0, "efficiency_of_an_ideal_solar_cell_0.5_μm_thick_by_direct_absorption_percent": 0.0}, "ground_state": {"method": "r²SCAN", "program": "dft", "energy_above_hull_meV_per_atom": 35, "magnetic_order": "none"}, "notes_on_the_results": {"notes": ["Every transition is moved up by 1.24 eV, which makes the least direct gap 7.70 eV, as in HSE06. That is also its band gap.", "The transition across r²SCAN's least direct gap, at Γ, is allowed: its Kane energy 2|p|²/m is 1.18 eV, as a mean over polarisations.", "Some polarisation reaches 1 per μm at 7.72 eV, and at 8.03 eV all of them do, a spread of 0.31 eV. The first polarisation lies at 4° from a and the last at 3° from c, 85° apart.", "Up to 15 eV, the mean ε₂, smoothed by 0.1 eV, has peaks of 1.6 at 11.3 eV and 3.5 at 14.3 eV."]}, "run_times": {"this_property": ["HSE06 single point with band energies (12 atoms, 30 k-points, bands at 7 k-points): 11 s on 16 vCPUs (Intel Xeon).", "r²SCAN single point with independent-particle optics (12 atoms, 72 k-points, 97 bands, k·p interpolation between the k-points): 44 s on 4 vCPUs (Intel Xeon).", "r²SCAN single point with independent-particle optics (12 atoms, 72 k-points, 1 k-point for the optics, 30 empty bands): 18 s on 4 vCPUs (Intel Xeon).", "Together these used 7.1 vCPU-minutes."]}}